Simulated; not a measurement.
{"formula": "Zr2PtAuAl2", "space_group": "P-6m2", "property": "magnetic moments under pressure", "method": {"name": "r²SCAN, from cells of slightly less and more volume with the shape and atoms relaxed, at 0 K", "program": "dft", "known_error": "In our tests of r²SCAN on three strongly magnetic metals, the net moment's fall with pressure was within 12% of the measured one in two of them, but three times too small in YFe₂, and in 29 crystals whose d ln m/d ln V was 1 or more, another meta-GGA found no magnetic order in half, and typically differed by a factor of two in the rest."}, "notes": ["The values leave out spin–orbit coupling.", "The remaining notes are on the crystal's structure and ground state.", "r²SCAN can give a metal moments that are too large, or that the real one lacks, and can choose the wrong order."], "caution": "The crystal's structure or ground state is in some doubt; see the notes after the results.", "values": {"log_moment_slope_with_log_volume": -0.92, "hydrostatic_bulk_modulus_GPa": 139}, "structure": {"cell": {"a": 4.435, "c": 6.334}, "sites": [["Zr", "2g", 0, 0, 0.2417], ["Pt", "1c", "1/3", "2/3", 0], ["Au", "1f", "2/3", "1/3", 0.5], ["Al", "1d", "1/3", "2/3", 0.5], ["Al", "1e", "2/3", "1/3", 0]], "relaxed_in": "r²SCAN", "starting_structure": "a calculated one from the Open Quantum Materials Database"}, "ground_state": {"method": "r²SCAN", "program": "dft", "energy_above_hull_meV_per_atom": 110, "magnetic_order": "ferromagnetic", "kind_of_order_is_decided_in_this_method": false}, "notes_on_the_results": {"notes": ["With 2% less and more volume (steps of 0.02 in ln V), and the shape and atoms relaxed, in the same magnetic order, the pressure changes by +2.90 and −2.68 GPa, which is a bulk modulus of 139 GPa. Each 1% of volume changes a by 0.18% and c by 0.63%.", "The integral of the spin density's size, which is 0.20 μB per atom, changes by +2.18% when squeezed and by −1.50% when stretched, so d ln m/d ln V is −0.92. The net moment changes by +0.033 and −0.025 μB per formula unit.", "The remaining notes are on the crystal's structure and ground state.", "The magnetic order is undecided, since the lowest states are too close to rank with confidence."]}, "run_times": {"this_property": ["r²SCAN relaxation in a fixed cell, 7 runs (6 atoms, 968 k-points, spin-polarised): from 5 s (1 step) to 19 s (2 steps) on 16 vCPUs, summing to 65 s."]}}